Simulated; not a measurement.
{"material": "amorphous SiO₂/largely crystalline HfO₂ with an oxide layer of 75% Sr and 25% Mg", "family": "dipole layers between amorphous silica and largely crystalline hafnia", "design": {"dopant": "Mg", "codopant": "Sr", "share": 75}, "added_cations_1e14_per_cm2": {"Mg": 1.81, "Sr": 5.44}, "method": "Learned potentials made this structure. NEP89 quenched the two films, and PET-MAD relaxed them, and then, with every mass set to 25 u, melted the middle of the stack at 5000 K, held it at 3200 K for 4.5 ps, cooled it to 1400 K in 9 ps and then to 100 K, and relaxed it. r²SCAN at 500 eV (PAW, Γ point, dipole correction) then relaxed it for up to 12 steps, towards 0.12 eV/Å. Atoms tagged 0 stayed where the potentials put them, and those tagged 2 moved as one body. The undoped stacks' and crystalline oxides' values were calculated beforehand in the DFT code, with the same PAW files. A threshold shift is the vacuum step of a blank, which is the same stack with a layer of HfO₂, less this stack's.", "check_against_measurements": "This method missed its check: for six elements, differences between mean shifts were 0.32 V off, where 0.25 was allowed and predicting no change gives 0.44. That supports a large change's direction, and not its size. The other quantities are unchecked. Measured with Sr alone, in other stacks: the most negative of five caps of unknown dose (Kirsch et al., Applied Physics Letters, 2008), whose shifts were 0.25 to 0.6 V in size (Sivasubramani et al., VLSI Symposium 2007).", "limits": "There is no silicon channel, gate metal or fixed charge, and the layer was put at the interface by hand. The potentials have no explicit long-range electrostatics. PET-MAD's energies favour large dipoles more than r²SCAN's do, so it probably exaggerates differences between layers. The slab's free faces can set its gap. The melt's height is fixed by an assumed volume for each oxide, which the added thickness mostly repeats.", "note": "This is one small glass. Its step scatters from glass to glass by 0.6 to 1.2 V, depending on the layer, so only the mean of many is a prediction. A state's shares are as the DFT code divides it among the atoms, and another division would give other shares.", "zero_of_the_shifts": "The blank only adds HfO₂ to HfO₂, which should shift nothing, yet its vacuum step lies 0.26 ± 0.05 V from that of the stack with no layer, for an unknown cause. So the zero of these shifts is unsure by about that much, and those from the blank were mostly more negative than the measured ones.", "threshold_shift_of_all_cells_V": {"mean": -1.016, "standard_error": 0.078, "cells": 127, "mean_from_the_stack_with_no_layer": -0.744}, "r2SCAN": {"vacuum_step_hafnia_less_silica_eV": -0.067, "slab_gap_eV": 3.914, "highest_filled_state_shares": {"O": 0.96, "Si": 0.0, "Hf": 0.04, "Sr": 0.0, "Mg": 0.0}, "lowest_empty_state_shares": {"O": 0.62, "Si": 0.1, "Hf": 0.08, "Sr": 0.17, "Mg": 0.03}, "threshold_shift_V": -1.933, "largest_force_left_eV_per_angstrom": 0.083, "dopants": {"Mg": {"effective_coordination_number": 4.29, "oxygen_bond_angstrom": 2.023, "share_of_its_oxygens_on_Si": 0.12, "share_of_its_oxygens_on_Hf": 0.88}, "Sr": {"effective_coordination_number": 5.05, "oxygen_bond_angstrom": 2.537, "share_of_its_oxygens_on_Si": 0.52, "share_of_its_oxygens_on_Hf": 0.56}}, "Si_O_Si_bridges": 44, "oxygens_on_one_Si": 8, "O_O_bonds": 0}, "HSE06_on_that_structure": {"vacuum_step_hafnia_less_silica_eV": -0.183, "slab_gap_eV": 4.967}, "structure_from_the_learned_potentials": {"cell_angstrom": [10.5, 10.5, 29.0], "elements": "O O O O Si O O Si O O O Si O O Si O O Si O O O O O O O O O O Si O Si O Si O O Si O Si O O O O Si O Si O O Si O O Si Si Si O O Si O O O O O Si Si O Si Si O Si Si Si O O O O O O O O O O O Hf Hf O Hf Hf O O O O O O O O O O O O O Hf O Hf O Hf O O O Hf O O O O Hf O O O O O Hf O Hf O Hf Hf Hf Hf Hf Hf Hf Hf O O O Hf Hf O O Hf O O O Hf O Hf O O O Sr O Mg Sr Sr O O O Mg Sr Sr O Sr", "tags": "1011110101001111001100110100100110001000100101010101011100000001010010011121111122212121112221212222221212111222111122121121111121221222222211121111111111111111", "positions_angstrom": [[1.421, 1.99, 9.939], [8.316, 8.392, 5.529], [3.37, 6.273, 11.741], [0.61, 10.444, 12.656], [10.472, 0.272, 14.156], [4.858, 3.213, 15.175], [6.318, 6.711, 5.35], [2.796, 2.321, 10.817], [1.421, 1.264, 5.604], [6.557, 2.207, 9.457], [6.534, 1.057, 6.029], [5.37, 5.598, 6.042], [5.846, 0.04, 10.638], [2.612, 1.812, 12.298], [5.591, 9.768, 12.026], [10.366, 1.853, 14.249], [9.181, 1.003, 5.67], [1.27, 0.757, 8.901], [5.195, 0.199, 13.262], [9.154, 4.661, 12.9], [0.269, 9.429, 5.805], [5.67, 9.144, 5.837], [7.756, 6.806, 12.058], [3.333, 7.414, 9.372], [2.613, 5.385, 7.645], [4.784, 4.183, 12.345], [7.86, 4.992, 8.207], [8.038, 2.604, 7.387], [3.939, 4.861, 11.161], [3.978, 0.631, 5.805], [2.709, 4.539, 6.261], [9.358, 5.873, 10.388], [3.304, 7.708, 11.008], [3.137, 3.019, 6.558], [5.168, 0.045, 8.102], [8.206, 8.943, 8.429], [0.82, 10.055, 9.944], [0.126, 0.5, 6.188], [1.202, 4.577, 5.669], [2.591, 0.856, 7.974], [2.619, 3.94, 10.869], [9.595, 8.329, 7.851], [6.825, 8.054, 6.112], [4.526, 8.589, 11.616], [2.78, 1.459, 6.473], [4.06, 1.798, 9.95], [8.992, 4.563, 5.867], [8.175, 8.321, 11.525], [10.44, 6.802, 5.877], [7.066, 9.111, 12.419], [10.389, 5.257, 6.35], [0.646, 9.363, 11.424], [3.793, 6.082, 8.486], [9.764, 8.55, 11.716], [9.182, 3.402, 9.693], [7.748, 2.866, 10.388], [3.939, 5.173, 5.373], [8.042, 10.459, 7.864], [7.034, 8.044, 7.741], [0.086, 0.824, 7.8], [4.993, 6.322, 7.443], [9.786, 8.22, 6.235], [7.77, 4.099, 6.857], [7.962, 8.728, 9.986], [9.235, 4.966, 9.076], [5.408, 1.024, 9.46], [6.305, 4.276, 6.198], [5.329, 0.082, 6.48], [8.425, 5.348, 11.678], [7.97, 1.132, 6.752], [10.423, 5.112, 7.984], [4.489, 5.136, 9.648], [7.11, 0.29, 19.204], [9.199, 9.866, 14.56], [5.727, 7.02, 23.595], [9.688, 6.939, 20.014], [9.756, 3.522, 20.042], [2.351, 4.622, 15.43], [9.848, 9.767, 17.363], [1.04, 7.366, 14.888], [8.49, 1.769, 21.833], [1.77, 8.766, 23.222], [4.356, 0.017, 22.122], [5.153, 9.032, 17.97], [9.603, 3.519, 22.122], [8.381, 6.444, 17.524], [5.768, 5.264, 21.639], [7.426, 7.602, 18.777], [9.693, 10.5, 19.979], [8.315, 7.642, 15.856], [8.169, 7.015, 23.648], [2.917, 0.016, 23.646], [3.241, 5.267, 21.834], [10.31, 7.378, 17.573], [0.476, 7.019, 23.594], [7.139, 2.771, 18.693], [5.727, 3.516, 23.597], [0.519, 8.765, 21.637], [2.918, 3.516, 23.65], [1.769, 5.266, 23.222], [8.168, 0.016, 23.646], [7.022, 8.766, 23.223], [7.274, 4.333, 11.056], [1.77, 1.764, 23.222], [1.06, 10.225, 15.333], [0.518, 5.267, 21.636], [1.773, 9.957, 18.592], [0.1, 8.648, 19.293], [4.465, 7.148, 19.918], [3.24, 1.768, 21.833], [8.492, 8.766, 21.833], [8.489, 5.268, 21.832], [10.17, 8.428, 15.821], [4.634, 4.749, 17.54], [3.075, 7.457, 17.29], [7.221, 5.187, 16.41], [8.168, 3.518, 23.649], [5.768, 1.758, 21.64], [2.675, 6.566, 15.623], [0.517, 1.758, 21.638], [5.445, 1.692, 19.404], [2.029, 2.022, 16.48], [7.02, 1.765, 23.224], [6.258, 8.964, 19.55], [6.27, 3.392, 16.755], [3.924, 5.22, 19.256], [3.307, 8.586, 18.86], [0.292, 5.278, 19.466], [4.355, 3.518, 22.126], [8.847, 1.821, 19.402], [2.918, 7.016, 23.647], [5.768, 8.764, 21.639], [4.498, 10.417, 19.996], [9.606, 0.018, 22.12], [7.02, 5.266, 23.224], [3.24, 8.767, 21.832], [0.477, 3.518, 23.592], [4.355, 7.018, 22.123], [5.728, 0.018, 23.595], [0.476, 0.017, 23.594], [4.473, 3.448, 20.009], [0.889, 0.655, 17.271], [7.401, 2.196, 15.705], [9.606, 7.017, 22.12], [1.921, 8.389, 11.505], [4.833, 2.01, 17.58], [4.295, 6.451, 14.553], [10.387, 3.652, 15.877], [2.08, 4.733, 18.786], [3.37, 3.381, 16.736], [6.64, 6.694, 14.42], [3.206, 1.044, 14.403], [8.187, 1.908, 11.581], [1.716, 7.489, 19.568], [9.891, 1.896, 17.733], [3.979, 4.551, 14.094], [6.573, 2.351, 13.386], [10.495, 2.734, 11.994], [9.653, 4.921, 17.861], [7.545, 10.466, 16.55]]}, "structure_after_r2SCAN": {"cell_angstrom": [10.5, 10.5, 29.0], "elements": "O O O O Si O O Si O O O Si O O Si O O Si O O O O O O O O O O Si O Si O Si O O Si O Si O O O O Si O Si O O Si O O Si Si Si O O Si O O O O O Si Si O Si Si O Si Si Si O O O O O O O O O O O Hf Hf O Hf Hf O O O O O O O O O O O O O Hf O Hf O Hf O O O Hf O O O O Hf O O O O O Hf O Hf O Hf Hf Hf Hf Hf Hf Hf Hf O O O Hf Hf O O Hf O O O Hf O Hf O O O Sr O Mg Sr Sr O O O Mg Sr Sr O Sr", "tags": "1011110101001111001100110100100110001000100101010101011100000001010010011121111122212121112221212222221212111222111122121121111121221222222211121111111111111111", "positions_angstrom": [[1.467, 1.891, 10.026], [8.316, 8.392, 5.529], [3.197, 6.242, 11.608], [0.536, 10.55, 12.412], [10.405, 0.304, 13.923], [4.649, 3.197, 14.905], [6.318, 6.711, 5.35], [2.858, 2.238, 10.892], [1.421, 1.264, 5.604], [6.572, 2.187, 9.445], [6.534, 1.057, 6.029], [5.37, 5.598, 6.042], [5.817, 0.03, 10.664], [2.807, 1.728, 12.378], [5.625, 9.681, 12.025], [10.233, 1.865, 14.05], [9.181, 1.003, 5.67], [1.27, 0.757, 8.901], [5.222, 0.039, 13.303], [9.241, 4.644, 12.882], [0.269, 9.429, 5.805], [5.67, 9.144, 5.837], [7.797, 6.777, 12.014], [3.372, 7.441, 9.326], [2.613, 5.385, 7.645], [4.811, 4.311, 12.282], [7.86, 4.992, 8.207], [8.038, 2.604, 7.387], [3.881, 4.858, 11.112], [3.978, 0.631, 5.805], [2.709, 4.539, 6.261], [9.41, 5.844, 10.388], [3.321, 7.708, 10.967], [3.137, 3.019, 6.558], [5.168, 0.045, 8.102], [8.206, 8.943, 8.429], [0.812, 9.968, 9.804], [0.126, 0.5, 6.188], [1.202, 4.577, 5.669], [2.591, 0.856, 7.974], [2.609, 3.853, 10.924], [9.595, 8.329, 7.851], [6.825, 8.054, 6.112], [4.64, 8.44, 11.582], [2.78, 1.459, 6.473], [4.089, 1.801, 9.938], [8.992, 4.563, 5.867], [8.237, 8.291, 11.507], [10.44, 6.802, 5.877], [7.112, 9.065, 12.383], [10.389, 5.257, 6.35], [0.668, 9.361, 11.317], [3.793, 6.082, 8.486], [9.839, 8.469, 11.636], [9.201, 3.388, 9.644], [7.785, 2.84, 10.358], [3.939, 5.173, 5.373], [8.042, 10.459, 7.864], [7.034, 8.044, 7.741], [0.086, 0.824, 7.8], [4.993, 6.322, 7.443], [9.786, 8.22, 6.235], [7.77, 4.099, 6.857], [7.983, 8.738, 9.983], [9.235, 4.966, 9.076], [5.422, 1.007, 9.465], [6.305, 4.276, 6.198], [5.329, 0.082, 6.48], [8.483, 5.325, 11.683], [7.97, 1.132, 6.752], [10.423, 5.112, 7.984], [4.447, 5.093, 9.609], [6.903, 0.269, 18.788], [9.119, 9.892, 14.256], [5.56, 6.975, 23.147], [9.562, 6.872, 19.557], [9.585, 3.451, 19.601], [2.1, 4.682, 15.215], [9.744, 9.614, 17.046], [0.849, 7.38, 14.306], [8.322, 1.724, 21.385], [1.602, 8.721, 22.774], [4.189, -0.028, 21.674], [5.024, 9.004, 17.491], [9.436, 3.474, 21.674], [8.237, 6.425, 17.097], [5.6, 5.219, 21.191], [7.366, 7.683, 18.318], [9.499, 10.462, 19.539], [8.194, 7.607, 15.432], [8.002, 6.97, 23.2], [2.75, -0.028, 23.198], [3.073, 5.222, 21.386], [10.243, 7.211, 17.081], [0.309, 6.974, 23.146], [6.874, 2.763, 18.33], [5.56, 3.471, 23.149], [0.352, 8.72, 21.189], [2.75, 3.471, 23.202], [1.602, 5.221, 22.774], [8.001, -0.029, 23.198], [6.854, 8.721, 22.775], [7.332, 4.307, 11.048], [1.602, 1.72, 22.774], [0.967, 10.24, 15.085], [0.35, 5.222, 21.187], [1.581, 10.024, 18.368], [-0.031, 8.597, 18.868], [4.332, 7.168, 19.441], [3.073, 1.723, 21.385], [8.324, 8.721, 21.385], [8.322, 5.223, 21.384], [10.061, 8.37, 15.421], [4.448, 4.823, 17.235], [2.684, 8.048, 16.609], [6.998, 5.195, 16.034], [8.001, 3.473, 23.201], [5.6, 1.714, 21.192], [2.383, 6.667, 15.27], [0.35, 1.713, 21.19], [5.225, 1.65, 18.988], [1.77, 2.067, 16.31], [6.853, 1.72, 22.776], [6.085, 8.914, 19.103], [6.03, 3.402, 16.429], [3.73, 5.224, 18.957], [3.134, 8.674, 18.408], [0.11, 5.188, 19.029], [4.187, 3.473, 21.678], [8.582, 1.762, 19.008], [2.75, 6.971, 23.199], [5.601, 8.72, 21.191], [4.303, 10.344, 19.538], [9.439, -0.027, 21.672], [6.853, 5.222, 22.776], [3.073, 8.722, 21.384], [0.31, 3.474, 23.143], [4.188, 6.974, 21.675], [5.56, -0.027, 23.147], [0.309, -0.028, 23.146], [4.262, 3.407, 19.589], [0.653, 0.65, 17.011], [7.157, 2.186, 15.394], [9.438, 6.972, 21.672], [2.028, 8.522, 11.469], [4.547, 1.986, 17.194], [4.02, 6.473, 14.281], [10.167, 3.699, 15.505], [1.925, 4.652, 18.333], [2.993, 3.511, 16.642], [6.334, 6.726, 14.15], [3.332, 0.954, 14.627], [8.211, 1.865, 11.524], [1.633, 7.432, 19.054], [9.527, 1.779, 17.288], [3.728, 4.54, 13.94], [6.347, 2.36, 13.147], [10.514, 2.746, 11.897], [9.413, 4.844, 17.483], [7.45, 10.428, 16.152]]}, "run_times": ["melt and quench of 2 cells with the learned potential PET-MAD, 64 runs (160 atoms): 2,063 to 6,401 s each on 4 vCPUs (AMD EPYC, Intel Xeon).", "r²SCAN relaxation, 127 runs (160 atoms): 87 to 799 s each on 16 vCPUs (AMD EPYC, Intel Xeon).", "HSE06 single point, 4 runs (160 atoms): 402 to 529 s each on 16 vCPUs (AMD EPYC)."]}